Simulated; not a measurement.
{"about": "The threshold displacement energy is the least kinetic energy that one atom of a crystal has to be given for a defect to be left behind. It decides which ions and electrons damage the crystal in plasma etching, ion implantation and electron microscopy, and it depends strongly on the direction of the kick.", "case": "C, bonded to 4 C, in C (diamond structure), kicked in one direction (random direction 1, along [0.69 1 −0.38], 54° from pointing at a bonded neighbour)", "series": ["Displacing C, bonded to 4 C, in C (diamond structure), as the kick's direction (indexed in cubic axes) changes", "Displacing an atom A, bonded to 4 A, in crystals A of the diamond structure, with the kick's direction fixed (random direction 1, along [0.69 1 −0.38], 54° from pointing at a bonded neighbour), as the crystal changes"], "method": "Born–Oppenheimer molecular dynamics in r²SCAN, in VASP (plane waves to 400 eV, the PAW files C_GW_new, the Γ point alone, no spin, and Gaussian smearing of 0.1 eV), in a cell of 184 atoms at the lattice constants of r²SCAN. One atom of the relaxed crystal is given the kick, and our own velocity Verlet integrator moves the atoms on VASP's forces. Friction on the half of the atoms that lie farthest from the kick stands in for the rest of the crystal. A trajectory ends once every atom is back on a site of its own element, though not necessarily its first one, or once the damage has stopped changing. What is left is then relaxed, and counts as damage if an atom is still out of place and the cell lies over 0.5 eV above the perfect one. The kick is raised in strides of 20%, or more while no atom gets far, and the first stride that leaves damage is halved. Where an atom first went over 1.8 bonds and came back, at under two thirds of the threshold, the kicks 9.5% on either side are tried too.", "limits": "The nuclei are classical and start at rest, with no thermal or zero-point motion, which would blur the threshold. The electrons stay in their lowest state without spin, so excited states and doping play no part. The cell as a whole is neutral, though a vacancy and an interstitial in it can take opposite charges. Damage counts as lasting if it's still there at the end, however small the barrier to its healing, so much of it may not survive at room temperature. A stronger kick doesn't always leave more damage, and a narrow window of damage can be missed between the kicks that were tried, or below them.", "tests_of_the_method": "The cell's size, the friction and the rules for ending a trajectory were tested without DFT, on 180 thresholds in eight classical models of Si, diamond, SiC, GaN, CdTe, quartz and MgO, against longer runs in cells of about 4,000 atoms with no friction, and with the damage relaxed in both. Of the thresholds for any damage, 60% were the same and 86% within 20%, but 8% differed by over a factor of 1.5, and those for a vacancy and an interstitial did about as well. In the same models a search in steps of 9.5% found a lower window of damage in a tenth of the cases, a median 30% lower. The PAW files' errors at short range are from two free atoms' energy in r²SCAN, in VASP at 400 eV, less that with all electrons, in PySCF. Of 24 relaxed vacancy–interstitial pairs that were drawn at random (in Al2O3, AlN, GaAs, Ge, MgO, Si3N4, SiC, SiGe, SiO2), and run for 0.5 ps at about 250 K, 24 lasted. ", "lab_check": "In tetrahedral semiconductors this method passed its check against measurements. It sets r²SCAN's least threshold for a vacancy and an interstitial, over 10 to 16 directions, against one study's least threshold for each atom, as measured by irradiation with electrons: Si in Si, 10.4 against 12.9 eV (−19%, Loferski and Rappaport, Phys. Rev. 111, 432 (1958)); Ge in Ge, 9.52 against 14.5 eV (−34%, Loferski and Rappaport, Phys. Rev. 111, 432 (1958)); C in diamond, 31.1 against 35 eV (−11%, Phys. Rev. B 14, 3690 (1976)); C in SiC (3C), 18 against 21 eV (−14%, Limoge, C. R. Physique 9, 370 (2008)); As in GaAs, 10.4 against 10 eV (+4%, Barry et al., IEEE Trans. Nucl. Sci. 37, 1726 (1990)); P in InP, 10.4 against 8 eV (+30%, Massarani and Bourgoin, Phys. Rev. B 34, 2470 (1986)); Ga in GaN, 23.7 against 19 eV (+25%, IEEE Trans. Nucl. Sci. (2002)). The median error is 19%, against a pass mark of 25%. Of the 13 pairs whose measured values differ by a factor of 1.5 or more, 11 are in the right order, against a mark of 80%, and the error in their log ratios is 32% of those ratios' size, against a mark of 50%. Our rule for an empty site was changed after InP's first results had been seen. That is 7 of the 14 atoms that were planned, and the rest were left out for their cost and their little use in chips. Indium in InP wasn't among them, as its two measurements disagree (3 to 4 eV, and 6.7), but our 10.4 eV is at least 55% over both, and with 6.7 the pairs' order would just miss its mark. Our damage may be among any element and has to last only a picosecond or less, whereas a measurement is put down to one element, and sees only defects that last far longer.", "crystal_in_r²SCAN": {"name": "C (diamond structure)", "axes_in_which_directions_are_indexed_Å": {"a": [3.558, 0.0, 0.0], "b": [0.0, 3.558, 0.0], "c": [0.0, 0.0, 3.558]}, "volume_per_atom_Å³": 5.63, "masses_Da": {"C": 12.01}, "shortest_distance_between_the_supercell's_images_Å": 11.0, "the_struck_atom's_bonds_Å": {"C": [1.54, 1.54, 1.54, 1.54]}, "the_struck_atom's_Bader_charge": 0.0, "mean_Bader_charges": {"C": 0.0}}, "direction": {"name": "random direction 1, along [0.69 1 −0.38], 54° from pointing at a bonded neighbour", "unit_vector": [0.543, 0.784, -0.302], "atoms_near_its_line": [{"element": "C", "ahead_Å": 0.48, "aside_Å": 1.46}, {"element": "C", "ahead_Å": 0.91, "aside_Å": 1.24}, {"element": "C", "ahead_Å": 2.36, "aside_Å": 0.87}, {"element": "C", "ahead_Å": 2.84, "aside_Å": 0.79}, {"element": "C", "ahead_Å": 4.29, "aside_Å": 0.76}]}, "threshold_displacement_energy_in_r²SCAN": {"for_any_lasting_damage": {"eV": 44.8, "between_eV": [42.8, 46.9]}, "for_a_vacancy_and_an_interstitial": {"eV": 44.8, "between_eV": [42.8, 46.9]}, "about": "Each is the middle of the two kicks that it lies between. The second needs an empty site: one that is left over when as many sites as possible are each given an atom of their own, within 0.8 of their shortest bond, or 0.65 for an atom of another element that has a nearer site. The second is usually sought up to three times the first, or 153 eV. The first also counts switched bonds and swapped atoms, if they cost over 0.5 eV. Either counts damage among any of the crystal's elements, and not only the struck one."}, "kicks_tried_in_r²SCAN": [{"kick_eV": 11.9, "outcome": "no damage: the crystal healed", "farthest_move_of_the_struck_atom_Å": 0.98, "most_kinetic_energy_of_another_atom_eV": 1.6, "fs": 39, "steps": 28, "drift_in_energy_as_percent_of_the_kick": 1.3}, {"kick_eV": 17.2, "outcome": "no damage: the crystal healed", "farthest_move_of_the_struck_atom_Å": 1.29, "most_kinetic_energy_of_another_atom_eV": 2.3, "fs": 43, "steps": 35, "drift_in_energy_as_percent_of_the_kick": 1.3}, {"kick_eV": 20.6, "outcome": "no damage: the crystal healed", "farthest_move_of_the_struck_atom_Å": 1.5, "most_kinetic_energy_of_another_atom_eV": 2.0, "fs": 48, "steps": 40, "drift_in_energy_as_percent_of_the_kick": 0.4}, {"kick_eV": 24.8, "outcome": "no damage: the crystal healed", "farthest_move_of_the_struck_atom_Å": 1.77, "most_kinetic_energy_of_another_atom_eV": 4.2, "fs": 78, "steps": 54, "drift_in_energy_as_percent_of_the_kick": 0.2}, {"kick_eV": 29.7, "outcome": "no damage: the crystal healed", "farthest_move_of_the_struck_atom_Å": 2.16, "most_kinetic_energy_of_another_atom_eV": 3.7, "fs": 84, "steps": 62, "drift_in_energy_as_percent_of_the_kick": 0.0}, {"kick_eV": 35.7, "outcome": "no damage: the crystal healed", "farthest_move_of_the_struck_atom_Å": 2.85, "most_kinetic_energy_of_another_atom_eV": 4.3, "fs": 124, "steps": 77, "drift_in_energy_as_percent_of_the_kick": 1.1}, {"kick_eV": 42.8, "outcome": "no damage: the crystal healed", "farthest_move_of_the_struck_atom_Å": 3.38, "most_kinetic_energy_of_another_atom_eV": 7.1, "fs": 117, "steps": 89, "drift_in_energy_as_percent_of_the_kick": 0.8}, {"kick_eV": 46.9, "outcome": "damage (empty sites: 1 C; atoms between sites or sharing one: 2 C)", "farthest_move_of_the_struck_atom_Å": 4.03, "most_kinetic_energy_of_another_atom_eV": 8.6, "stored_energy_eV": 19.0, "fs": 190, "steps": 114, "drift_in_energy_as_percent_of_the_kick": -0.4}, {"kick_eV": 51.4, "outcome": "damage (empty sites: 1 C; atoms between sites or sharing one: 2 C)", "farthest_move_of_the_struck_atom_Å": 4.28, "most_kinetic_energy_of_another_atom_eV": 10.1, "stored_energy_eV": 18.32, "fs": 227, "steps": 127, "drift_in_energy_as_percent_of_the_kick": -0.5}], "course_of_the_weakest_damaging_kick_in_r²SCAN": {"kick_eV": 46.9, "columns": ["fs", "the struck atom's distance from its site, Å", "its kinetic energy, eV", "the cell's potential energy, eV"], "rows": [[2.46, 0.66, 39.89, 6.97], [3.31, 0.87, 36.45, 10.25], [5.11, 1.28, 30.08, 16.09], [7.08, 1.69, 22.31, 23.02], [10.61, 2.24, 10.84, 27.84], [16.54, 2.83, 5.19, 29.06], [24.5, 3.42, 2.43, 37.88], [37.18, 3.79, 0.74, 35.88], [54.44, 4.01, 1.2, 32.34], [81.93, 3.66, 0.39, 31.47], [122.04, 3.95, 0.32, 30.02], [181.55, 3.73, 0.03, 26.09]], "highest_potential_energy": {"eV": 37.88, "as_percent_of_the_kick": 81, "fs": 24.5, "the_struck_atom's_distance_from_its_site_Å": 3.42}, "most_kinetic_energy_of_another_atom": {"element": "C", "eV": 8.65, "fs": 13.7}, "closest_approaches_Å": {"C–C": 1.08}, "error_of_the_PAW_files_for_two_free_atoms_that_close_as_percent_of_the_kick": {"C–C": 0.1}}, "what_it_leaves_in_r²SCAN": {"kick_eV": 46.9, "the_struck_atom_ends": "sharing a site of C with an atom of C, 3.8 Å from its start", "empty_sites": [{"element": "C", "from_the_struck_atom's_site_Å": 0.0}], "atoms_out_of_place": 2, "those_atoms": [{"atom": "the struck C (number 0)", "moved_Å": 3.83, "nearest_site": "C", "from_that_site_Å": 0.66, "from_the_nearest_empty_site_or_its_periodic_image_Å": 3.83, "shares_that_site_with_number": 172, "neighbours_Å": [["C", 1.28], ["C", 1.41], ["C", 1.41]]}, {"atom": "another C (number 172)", "moved_Å": 0.62, "nearest_site": "C", "from_that_site_Å": 0.62, "from_the_nearest_empty_site_or_its_periodic_image_Å": 4.87, "shares_that_site_with_number": 0, "neighbours_Å": [["C", 1.28], ["C", 1.41], ["C", 1.41]]}], "atoms_that_took_a_like_atom's_site": 0, "stored_energy_eV": 19.0, "stored_as_percent_of_the_kick": 41}, "energies_by_method": {"about": "Single points in VASP, without spin, on the r²SCAN structures from the kick of 46.9 eV, each less the perfect cell's energy in the same method. They show how far the methods agree on the energies behind the threshold, and aren't thresholds themselves.", "potential_energy_of_its_highest_frame": {"r²SCAN": {"eV": 37.88}, "PBEsol": {"eV": 36.07, "percent_over_r²SCAN": -4.8}, "RPBE": {"eV": 36.69, "percent_over_r²SCAN": -3.1}, "HSE06": {"eV": 38.56, "percent_over_r²SCAN": 1.8}, "with_other_settings": {"r²SCAN on four k-points": {"eV": 37.88, "percent_over_r²SCAN": 0.0}, "r²SCAN at 900 eV, with the PAW files C_h_GW": {"eV": 37.82, "percent_over_r²SCAN": -0.2}}, "the_methods_agree_on_its_sign": true}, "energy_stored_in_the_relaxed_damage": {"r²SCAN": {"eV": 19.0}, "PBEsol": {"eV": 18.15, "percent_over_r²SCAN": -4.5}, "RPBE": {"eV": 18.48, "percent_over_r²SCAN": -2.7}, "HSE06": {"eV": 19.66, "percent_over_r²SCAN": 3.5}, "with_other_settings": {"r²SCAN on four k-points": {"eV": 19.09, "percent_over_r²SCAN": 0.5}, "r²SCAN at 900 eV, with the PAW files C_h_GW": {"eV": 18.99, "percent_over_r²SCAN": 0.0}}, "the_methods_agree_on_its_sign": true}, "spin": "In r²SCAN, from parallel moments on the atoms around the damage, spin lowers its energy by 0.54 eV (3%), with a net moment of 4.0 μB."}, "projectiles_from_r²SCAN's_threshold_for_any_damage": {"about": "The least energy with which each could hand a free atom of this element 44.8 eV, in one head-on collision. These aren't a real ion's thresholds: it loses energy on its way in and pushes on several atoms at once, but in a compound can hand on more by way of another element's atom.", "ions_eV": {"H": 157.0, "He": 59.7, "B": 44.9, "F": 47.2, "Ar": 63.0, "As": 94.1, "Xe": 146.0}, "electron_keV": 204.0}, "structures": {"about": "Lengths are in Å, positions are Cartesian, and atoms are counted from 0.", "primitive_cell": {"symbols": ["C", "C"], "cell": [[0.0, 1.7788, 1.7788], [1.7788, 0.0, 1.7788], [1.7788, 1.7788, 0.0]], "positions": [[2.6682, 2.6682, 2.6682], [0.0, 0.0, 0.0]]}, "struck_atom_of_the_primitive_cell": 0, "supercell_in_primitive_vectors": [[-5, 2, 3], [3, 3, -2], [-4, 2, -2]], "struck_atom_of_the_supercell": {"number": 0, "starts_at": [11.562, -9.783, -4.447]}, "supercell_after_the_kick_of_46.9_eV": {"symbols": ["C", "C", "C", "C", "C", "C", "C", "C", "C", "C", "C", "C", "C", "C", "C", "C", "C", "C", "C", "C", "C", "C", "C", "C", "C", "C", "C", "C", "C", "C", "C", "C", "C", "C", "C", "C", "C", "C", "C", "C", "C", "C", "C", "C", "C", "C", "C", "C", "C", "C", "C", "C", "C", "C", "C", "C", "C", "C", "C", "C", "C", "C", "C", "C", "C", "C", "C", "C", "C", "C", "C", "C", "C", "C", "C", "C", "C", "C", "C", "C", "C", "C", "C", "C", "C", "C", "C", "C", "C", "C", "C", "C", "C", "C", "C", "C", "C", "C", "C", "C", "C", "C", "C", "C", "C", "C", "C", "C", "C", "C", "C", "C", "C", "C", "C", "C", "C", "C", "C", "C", "C", "C", "C", "C", "C", "C", "C", "C", "C", "C", "C", "C", "C", "C", "C", "C", "C", "C", "C", "C", "C", "C", "C", "C", "C", "C", "C", "C", "C", "C", "C", "C", "C", "C", "C", "C", "C", "C", "C", "C", "C", "C", "C", "C", "C", "C", "C", "C", "C", "C", "C", "C", "C", "C", "C", "C", "C", "C", "C", "C", "C", "C", "C", "C"], "cell": [[8.894, -3.5576, -5.3364], [1.7788, 1.7788, 10.6728], [0.0, -10.6728, -3.5576]], "positions": [[13.34, -6.88, -6.2], [8.89, -12.46, -7.11], [9.81, -9.78, -2.65], [7.12, -12.45, -5.32], [11.57, -8.02, -2.65], [8.9, -10.68, -5.34], [11.56, -9.78, -0.87], [8.91, -12.44, -3.55], [8.03, -8.01, -2.67], [5.36, -10.62, -5.35], [9.8, -6.24, -2.68], [7.13, -8.88, -5.34], [11.57, -4.45, -2.68], [8.91, -7.13, -5.35], [9.79, -8.01, -0.88], [7.17, -10.62, -3.56], [11.57, -6.22, -0.88], [8.93, -8.9, -3.56], [11.56, -8.0, 0.89], [8.89, -10.67, -1.76], [6.23, -8.01, -0.89], [3.54, -10.62, -3.55], [8.04, -6.26, -0.89], [5.35, -8.89, -3.56], [9.79, -4.45, -0.89], [7.14, -7.13, -3.56], [11.56, -2.66, -0.89], [8.91, -5.35, -3.56], [8.0, -8.01, 0.9], [5.34, -10.64, -1.76], [9.78, -6.23, 0.89], [7.13, -8.89, -1.78], [11.57, -4.44, 0.89], [8.92, -7.14, -1.78], [9.77, -8.01, 2.66], [7.11, -10.67, 0.01], [11.56, -6.23, 2.66], [8.89, -8.9, 0.01], [11.54, -8.04, 4.42], [8.88, -10.68, 1.79], [4.43, -6.26, -0.91], [1.76, -8.89, -3.56], [6.31, -4.57, -0.88], [3.56, -7.13, -3.57], [8.02, -2.66, -0.89], [5.35, -5.38, -3.58], [9.83, -0.85, -0.89], [7.11, -3.57, -3.54], [4.4, -7.97, 0.89], [1.78, -10.67, -1.78], [6.22, -6.25, 0.9], [3.55, -8.9, -1.79], [8.01, -4.45, 0.89], [5.35, -7.13, -1.8], [9.79, -2.66, 0.89], [7.17, -5.4, -1.77], [11.56, -0.88, 0.91], [8.9, -3.56, -1.78], [6.21, -7.99, 2.66], [3.56, -10.67, 0.0], [8.0, -6.22, 2.66], [5.33, -8.88, 0.01], [9.78, -4.45, 2.66], [7.12, -7.13, 0.01], [11.55, -2.66, 2.68], [8.9, -5.34, 0.0], [8.01, -7.98, 4.44], [5.33, -10.67, 1.79], [9.79, -6.23, 4.44], [7.11, -8.9, 1.79], [11.56, -4.45, 4.44], [8.89, -7.12, 1.77], [9.82, -7.98, 6.22], [7.09, -10.68, 3.6], [11.6, -6.28, 6.21], [8.89, -8.89, 3.56], [4.38, -4.59, 0.92], [1.76, -7.14, -1.8], [6.21, -2.66, 0.84], [3.54, -5.39, -1.81], [8.02, -0.88, 0.89], [5.44, -3.78, -1.76], [4.44, -6.24, 2.71], [1.79, -8.88, 0.0], [6.22, -4.45, 2.65], [3.57, -7.15, -0.1], [8.0, -2.67, 2.66], [5.34, -5.41, 0.01], [9.78, -0.89, 2.68], [7.13, -3.57, -0.01], [6.23, -6.22, 4.45], [3.55, -8.88, 1.78], [8.01, -4.45, 4.44], [5.32, -7.11, 1.78], [9.78, -2.67, 4.45], [7.11, -5.34, 1.77], [11.53, -0.86, 4.45], [8.89, -3.56, 1.78], [8.02, -6.23, 6.22], [5.33, -8.86, 3.54], [9.8, -4.46, 6.22], [7.11, -7.1, 3.55], [11.56, -2.67, 6.23], [8.9, -5.33, 3.55], [2.68, -2.71, 0.85], [-0.02, -5.34, -1.8], [4.46, -0.82, 0.91], [1.77, -3.56, -1.78], [6.24, 0.91, 0.89], [3.45, -1.57, -1.77], [4.44, -2.68, 2.65], [1.69, -5.38, -0.13], [6.22, -0.88, 2.67], [3.44, -3.8, 0.0], [8.0, 0.89, 2.68], [5.44, -1.58, -0.01], [4.45, -4.44, 4.45], [1.78, -7.12, 1.88], [6.22, -2.67, 4.45], [3.56, -5.37, 1.92], [8.0, -0.89, 4.46], [5.3, -3.57, 1.75], [9.77, 0.89, 4.46], [7.11, -1.78, 1.77], [4.44, -6.23, 6.22], [1.77, -8.9, 3.57], [6.23, -4.47, 6.21], [3.56, -7.12, 3.59], [8.01, -2.68, 6.23], [5.34, -5.33, 3.57], [9.77, -0.9, 6.24], [7.11, -3.55, 3.55], [11.55, 0.88, 6.22], [8.89, -1.78, 3.56], [6.23, -6.23, 7.99], [3.5, -8.84, 5.35], [8.03, -4.48, 7.99], [5.33, -7.1, 5.34], [9.8, -2.69, 8.01], [7.13, -5.34, 5.33], [11.57, -0.89, 8.01], [8.9, -3.56, 5.33], [4.45, 0.91, 2.68], [1.77, -1.78, -0.01], [4.45, -0.89, 4.45], [1.8, -3.58, 1.76], [6.22, 0.89, 4.46], [3.58, -1.79, 1.75], [4.45, -2.66, 6.24], [1.78, -5.34, 3.58], [6.22, -0.89, 6.24], [3.56, -3.55, 3.57], [7.99, 0.88, 6.25], [5.34, -1.78, 3.55], [4.44, -4.48, 7.98], [1.76, -7.1, 5.35], [6.24, -2.74, 7.98], [3.56, -5.33, 5.34], [7.99, -0.92, 8.05], [5.34, -3.55, 5.34], [9.79, 0.88, 8.01], [7.11, -1.78, 5.35], [2.66, 2.67, 2.65], [-0.01, 0.0, 0.01], [4.44, 0.9, 6.23], [1.79, -1.78, 3.55], [4.46, -0.86, 8.04], [1.78, -3.56, 5.34], [6.21, 0.96, 7.99], [3.56, -1.77, 5.34], [4.36, -2.8, 9.75], [1.77, -5.34, 7.11], [6.22, -0.27, 9.78], [3.56, -3.56, 7.11], [8.09, 1.0, 9.78], [5.36, -1.77, 7.15], [4.43, 2.68, 8.02], [1.78, 0.0, 5.34], [4.36, 0.99, 9.79], [1.78, -1.78, 7.11], [6.23, 2.69, 9.78], [3.56, 0.01, 7.12], [4.44, 2.69, 11.56], [1.77, 0.0, 8.9]]}}, "run_times": ["r²SCAN relaxation of the crystal's own cell in VASP (2 atoms): 37 s on 16 vCPUs (AMD EPYC).", "r²SCAN relaxation in VASP (184 atoms): 259 s on 32 vCPUs (AMD EPYC).", "a leg of a r²SCAN trajectory in VASP, 13 runs (184 atoms): 324 to 3,674 s each on 32 vCPUs (AMD EPYC, Intel Xeon).", "r²SCAN relaxation after a trajectory, in VASP, 2 runs (184 atoms): 440 to 457 s each on 32 vCPUs (Intel Xeon).", "single points in VASP (r²SCAN, PBEsol, RPBE), 3 runs (184 atoms): 99 to 1,191 s each on 32 vCPUs (AMD EPYC).", "single point in VASP (r²SCAN), 7 runs (184 atoms): 162 to 672 s each on 32 vCPUs (AMD EPYC, Intel Xeon).", "single points in VASP (r²SCAN, HSE06), 3 runs (184 atoms): 513 to 715 s each on 32 vCPUs (AMD EPYC, Intel Xeon).", "r²SCAN single point in VASP, with Bader's charges by critic2 (184 atoms): 113 s on 32 vCPUs (AMD EPYC)."]}